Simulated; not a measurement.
{"formula": "Cs2RbGaSb2", "space_group": "Ibam", "property": "relaxed structure and formation energy", "method": {"name": "r²SCAN+rVV10", "program": "dft"}, "notes": ["The values with spin–orbit coupling rest on a further run, with no atom moved. All the others leave it out.", "The hull is built from a list of measured and predicted phases of these elements, in the same method. Most of those were relaxed by a learned potential and then loosely by DFT, which in a few left the potential's cell as it was.", "The formation energy is relative to bcc Cs, bcc Rb, α-Ga and rhombohedral Sb.", "Our list of phases has no other structure of this formula, so none was compared.", "Without spin–orbit coupling, a narrow gap in r²SCAN+rVV10 of a compound of Sb, Te, Hg or Tl can be too wide as well as too narrow."], "structure": {"cell": {"a": 8.478, "b": 16.101, "c": 7.387}, "sites": [["Cs", "8j", 0.2292, 0.3301, 0], ["Rb", "4a", 0, 0, 0.25], ["Ga", "4b", 0.5, 0, 0.25], ["Sb", "8j", 0.1755, 0.5878, 0]], "relaxed_in": "r²SCAN+rVV10", "before_relaxation": {"source": "a calculated one from the Alexandria database", "space_group": "Ibam", "cell": {"a": 8.882, "b": 16.305, "c": 7.54}, "sites": [["Cs", "8j", 0.2052, 0.3279, 0], ["Rb", "4a", 0, 0, 0.25], ["Ga", "4b", 0.5, 0, 0.25], ["Sb", "8j", 0.1771, 0.5837, 0]]}}, "values": {"formation_energy_eV_per_atom": -0.563, "energy_above_hull_meV_per_atom": 16, "cohesive_energy_eV_per_atom": 2.4, "band_gap_eV": 0.92, "gap_is_direct": false, "least_direct_gap_eV": 0.96, "density_g_per_cm3": 4.38, "volume_Å3_per_atom": 42.02, "magnetic_order": "none", "formation_energy_with_spin_orbit_eV_per_atom": -0.564, "band_gap_with_spin_orbit_eV": 0.89, "least_direct_gap_with_spin_orbit_eV": 0.93, "dimensions_of_bonding": 3, "is_polar": false, "nearest_neighbours_Å": {"Ga–Sb": 2.76, "Rb–Sb": 3.6, "Cs–Sb": 3.68}, "neighbours": {"Cs": "5 Sb at 3.68 to 4.18 Å, 2 Ga at 3.83 Å, 2 Rb at 4.02 Å and 2 Cs at 4.52 Å", "Rb": "4 Sb at 3.60 Å, 2 Rb at 3.69 Å and 4 Cs at 4.02 Å", "Ga": "4 Sb at 2.76 Å, 2 Ga at 3.69 Å and 4 Cs at 3.83 Å", "Sb": "2 Ga at 2.76 Å (84° apart), 2 Rb at 3.60 Å and 4 Cs (1 at 3.68, 2 at 3.95 and 1 at 3.98 Å) [1 more Cs at 4.18 Å]"}, "lowest_mixture_of_other_formulas": [{"formula": "Cs2GaSb2", "space_group": "Pnma", "share_of_atoms": 0.357, "formation_energy_eV_per_atom": -0.585, "structure_is_from": "the Materials Project"}, {"formula": "Cs6GaSb3", "space_group": "P2_1/m", "share_of_atoms": 0.318, "formation_energy_eV_per_atom": -0.63, "structure_is_from": "the Materials Project"}, {"formula": "Rb3Ga2Sb2", "space_group": "Immm", "share_of_atoms": 0.167, "formation_energy_eV_per_atom": -0.483, "structure_is_from": "Alexandria"}, {"formula": "Rb6GaSb3", "space_group": "P2_1/m", "share_of_atoms": 0.159, "formation_energy_eV_per_atom": -0.565, "structure_is_by_analogy": true}], "energy_above_that_mixture_meV_per_atom": 16}, "notes_on_the_results": {"notes": ["DFT reaches this structure both by itself and after a learned potential has taken the relaxation's first steps. No distortion of lower symmetry was looked for, except any that an order of spins or orbitals brings, so the crystal may be unstable against one.", "The relaxed crystal is itself among the listed phases, one from Alexandria.", "No moments survive from a start with parallel spins.", "The band gap is indirect, from a point near k = (0, 0.5, 0) to Γ. At their nearest, the two edges' k-points lie 0.20 Å⁻¹ apart. The least direct gap lies at Γ. Here k is in the reciprocal axes of the conventional cell."], "on_the_method": {"known_error": "On compounds with a large volume per atom in our tests, it missed measured formation enthalpies by 0.06 eV per atom and volumes by 1.7% on average. Its competing phases and elements may have used any of our builds. Put on one zero, their energies agreed within 0.13 meV per atom in nine of ten, but about one magnetic run in fifty ended in another state."}}, "run_times": {"relaxation_and_ground_state": ["The learned potential PET-MAD, first guess at the structure, which DFT may not use (12 atoms): 12 s on 4 vCPUs (AMD EPYC).", "r²SCAN+rVV10 single point, 3 runs (12 atoms): from 18 s to 22 s (both of those: 16 k-points, spin-polarised) on 4 vCPUs (Intel Xeon), summing to 58 s.", "r²SCAN+rVV10 relaxation, 2 runs (12 atoms): 15 s (75 k-points, 2 steps) and 16 s (48 k-points, 7 steps) on 16 vCPUs (Intel Xeon).", "r²SCAN+rVV10 relaxation (12 atoms, 16 k-points, 5 steps): 20 s on 4 vCPUs (Intel Xeon).", "r²SCAN+rVV10 single point with band energies (12 atoms, 48 k-points, bands at 63 k-points): 20 s on 16 vCPUs (Intel Xeon).", "r²SCAN+rVV10 single point with band energies (12 atoms, 48 k-points, bands at 11 k-points): 25 s on 4 vCPUs (Intel Xeon).", "r²SCAN+rVV10+SOC single point with band energies (12 atoms, 32 k-points, bands at 12 k-points): 29 s on 16 vCPUs (Intel Xeon).", "Together these used 29 vCPU-minutes."]}}